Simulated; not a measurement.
{"formula": "ScZrFe2", "space_group": "P4/mmm", "property": "Bader charges", "method": {"name": "r²SCAN, with Bader's analysis of the density", "program": "our DFT code", "known_error": "In our tests on over 100 crystals, our DFT code's and VASP's mean charges of an element differed by 0.01 e in the median, and by about 0.3 e at most, in perchlorates, where our DFT code's match a calculation with all the electrons."}, "notes": ["A Bader charge is not an oxidation state: in a salt it's usually smaller, and in an alloy it also counts how the atoms share the space.", "Our own script averages the atoms' charges, and gives any maximum of the density on a bond between two like atoms of a non-metal or metalloid to those atoms.", "Electrons between the atoms, as in an electride, count as an atom's unless the density has a maximum there.", "The remaining notes are on the crystal's structure and ground state.", "r²SCAN puts the magnetic metals Cr, Fe and Co too low in energy beside many of their compounds, so one that has been made can seem unstable, most of all where that element is among its competing phases.", "r²SCAN can give a metal moments that are too large, or that the real one lacks, and can choose the wrong order."], "caution": "The crystal's structure or ground state is in some doubt; see the notes after the results.", "structure": {"cell": {"a": 3.287, "c": 6.318}, "sites": [["Sc", "1a", 0, 0, 0], ["Zr", "1b", 0, 0, 0.5], ["Fe", "2h", 0.5, 0.5, 0.2678]], "relaxed_in": "r²SCAN", "starting_structure": "a calculated one from the Alexandria database"}, "values": {"mean_charges_e": {"Sc": 1.4, "Zr": 1.15, "Fe": -1.28}, "mean_basin_volumes_Å3": {"Sc": 11.8, "Zr": 14.9, "Fe": 20.8}}, "ground_state": {"method": "r²SCAN", "program": "our DFT code", "energy_above_hull_meV_per_atom": 203, "magnetic_order": "ferrimagnetic", "kind_of_order_is_decided_in_this_method": false}, "notes_on_the_results": {"notes": ["The remaining notes are on the crystal's structure and ground state.", "The magnetic order is undecided, since the lowest states are too close to rank with confidence."]}, "run_times": {"this_property": ["Our DFT code, r²SCAN single point with Bader charges (4 atoms, 3,072 k-points, spin-polarised): 86 s on 4 vCPUs (Intel Xeon)."]}}